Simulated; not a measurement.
{"material": "amorphous Ag₁₈Te₈₂", "nominal_atomic_percent": {"Ag": 18.0, "Te": 82.0}, "how_its_cells_were_made": "The learned potential PET-MAD-S 1.6 cooled 6 melts of about 100 atoms (starting temperature 800 to 900 K) at 6.6 to 7.4 K/ps, under 1 GPa and with its pressure corrected to DFT's, to 45% of their starting temperature, and then to 300 K in a few ps. VASP, in r²SCAN+rVV10 without spin, then relaxed each glass's atoms and volume at 0 K. The melts were cooled under a load, which was chosen to bring six trial glasses near their measured densities. So fast a quench leaves more disorder than a real glass has, and the composition may really crystallise or unmix.", "cell": "Number 1 of 6. One cell's values scatter about the glass's.", "atoms_in_the_cell": {"Ag": 18, "Te": 82}, "structure": {"method": "A learned potential's quench, last relaxed in r²SCAN+rVV10 by our DFT code.", "cubic_cell_side_angstrom": 14.74, "positions_angstrom": {"Ag": [[1.4, 13.21, 13.51], [0.98, 0.55, 4.42], [6.39, 3.99, 6.64], [12.76, 0.38, 0.69], [0.96, 6.18, 3.88], [8.07, 4.86, 2.58], [12.88, 4.11, 12.51], [1.82, 3.68, 14.44], [13.81, 12.2, 5.45], [9.26, 14.06, 5.37], [8.42, 9.91, 0.97], [6.16, 9.7, 6.68], [1.4, 9.76, 14.29], [10.1, 3.16, 3.86], [12.16, 7.64, 5.03], [6.04, 3.18, 1.84], [8.38, 9.87, 3.97], [10.63, 8.64, 8.81]], "Te": [[3.28, 0.92, 10.69], [0.51, 13.05, 9.16], [10.35, 11.38, 2.51], [12.36, 12.33, 0.09], [8.27, 8.61, 10.42], [5.9, 1.24, 9.41], [7.98, 11.11, 8.62], [0.26, 5.89, 8.14], [9.54, 9.7, 12.95], [4.38, 10.64, 14.21], [9.04, 2.27, 14.11], [3.47, 8.98, 9.44], [13.47, 5.74, 1.95], [7.01, 13.35, 6.86], [1.96, 10.46, 11.29], [14.09, 4.18, 5.34], [10.9, 11.66, 5.7], [3.47, 10.79, 7.34], [0.17, 3.88, 10.52], [1.84, 8.1, 1.82], [2.67, 4.25, 11.7], [5.97, 8.52, 1.2], [0.46, 10.57, 7.46], [12.3, 9.07, 2.55], [7.3, 2.81, 4.3], [2.03, 2.18, 2.29], [10.19, 0.87, 10.38], [0.14, 10.35, 3.67], [5.72, 3.97, 13.98], [7.32, 12.69, 10.87], [11.8, 2.47, 8.91], [14.36, 8.2, 10.91], [13.35, 14.28, 3.42], [8.29, 6.2, 6.29], [2.8, 6.98, 12.53], [2.86, 13.3, 4.8], [5.46, 7.61, 11.8], [4.56, 1.29, 13.5], [4.63, 7.0, 4.92], [8.39, 13.87, 2.67], [9.97, 8.92, 6.16], [7.06, 6.68, 13.91], [14.48, 5.63, 14.18], [2.49, 14.7, 8.07], [6.9, 14.44, 13.61], [12.75, 10.42, 9.32], [3.92, 9.64, 3.46], [9.96, 7.64, 1.67], [7.19, 7.22, 3.68], [11.06, 12.56, 8.41], [10.86, 5.99, 12.69], [0.09, 8.1, 5.75], [6.58, 7.44, 8.17], [0.53, 12.17, 1.33], [14.25, 0.6, 11.7], [4.54, 0.83, 1.95], [0.54, 1.05, 14.27], [0.64, 1.89, 6.84], [3.34, 12.22, 2.14], [6.67, 12.15, 0.56], [8.48, 4.59, 11.19], [6.12, 3.98, 9.48], [13.29, 14.32, 7.36], [9.73, 12.34, 12.19], [3.35, 4.69, 3.55], [10.14, 1.17, 1.71], [11.7, 1.58, 12.87], [11.35, 5.02, 5.55], [4.99, 0.5, 4.72], [11.54, 0.85, 5.14], [2.99, 5.61, 7.94], [3.69, 12.55, 12.17], [6.17, 11.36, 4.52], [3.39, 5.89, 0.88], [12.01, 6.54, 10.01], [3.64, 3.27, 6.5], [13.66, 12.21, 12.35], [9.99, 4.71, 8.84], [10.02, 4.85, 0.64], [13.52, 9.4, 13.28], [13.66, 3.02, 2.72], [8.51, 0.88, 7.77]]}}, "density": {"method": "The volume that VASP's r²SCAN+rVV10 gave after the learned potential's quench.", "known_error": "It was about 4% under the measured density in 32 chalcogenide glasses and films.", "g_per_cm3": 6.43}, "thermal_conductivity": {"method": "Calculated by the harmonic theory of Allen and Feldman, in r²SCAN+rVV10 without spin, by our plane-wave PAW DFT code. That relaxed the cell's atoms again at its volume, to 0.003 eV/Å, and found its force constants by perturbation theory, at 420 eV and Γ. They were interpolated to 4×4×4 wavevectors. The long-ranged forces of the Born charges are left out in this cell, where the filled and empty levels at that k-point, which may be a defect's, lie within 0.5 eV, and the levels there are smeared by 0.05 eV. A mode's diffusivity sums its couplings to the others by the heat flux, and we gave that sum's delta function a Gaussian's standard deviation of 0.26 meV, which is four spacings of the lower half of the modes. The modes have Bose–Einstein statistics, and the structure is frozen at every temperature. Anharmonicity, the long free paths of sound waves, any electrons' heat and a film's interfaces are left out.", "known_error": "It usually reads low, and it failed its check on changes. For about 35 chalcogenide glasses and films at room temperature, it gave a median of about 0.75 of the measured value, and 0.6 to 1.15 for eight in ten. Most bulk selenides read about 0.7, as did Ge₂Sb₂Te₅, the best-measured film, while one laboratory's films and two Te-rich glasses mostly read high. It followed the changes among bulk Ge–Ga–Se glasses, but among like tellurides it did worse than assuming none. Other temperatures are unchecked, and many such glasses soften or crystallise below 600 K.", "at_300_k_w_per_m_k": 0.188, "along_x_y_and_z_at_300_k_w_per_m_k": [0.181, 0.194, 0.188], "by_temperature_w_per_m_k": {"100 K": 0.176, "150 K": 0.183, "200 K": 0.186, "250 K": 0.187, "300 K": 0.188, "400 K": 0.188, "500 K": 0.189, "600 K": 0.189}}, "run_times": ["r²SCAN+rVV10 relaxation, perturbation theory and Allen–Feldman sums in our DFT code (100 atoms): 4,377 s on 16 vCPUs (AMD EPYC)."]}